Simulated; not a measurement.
{"formula": "SrMgPtZn2", "space_group": "Imm2", "property": "plasma frequency and Fermi velocity", "method": {"name": "r²SCAN", "program": "The DFT code and BoltzTraP2 26.3.1", "known_error": "In our tests on 28 metals, its plasma frequencies missed the measured ones by 13% in the median and were mostly too high, most of all in the magnets Fe and FeSn, at 1.7 and 2.6 times the measured."}, "notes": ["BoltzTraP2 interpolated the bands from 322 irreducible k-points. The sums over the Fermi surface are at 300 K, without spin–orbit coupling. The plasma frequency is Drude's, unscreened. All electrons are taken to have one mean free path λ, which isn't calculated. Correlations that make electrons heavier are left out."], "values": {"plasma_frequency_eV": 5.03, "rms_fermi_velocity_1e5_m_per_s": 7.07, "resistivity_times_mean_free_path_1e-16_ohm_m2": 15.0, "lowest_plasma_frequency_eV": 4.55, "highest_plasma_frequency_eV": 5.39, "resistivity_times_mean_free_path_along_best_axis_1e-16_ohm_m2": 12.6, "resistivity_times_mean_free_path_along_worst_axis_1e-16_ohm_m2": 20.5}, "structure": {"cell": {"a": 4.256, "b": 4.284, "c": 11.607}, "sites": [["Sr", "2a", 0, 0, 0], ["Mg", "2b", 0, 0.5, 0.2389], ["Pt", "2a", 0, 0, 0.6051], ["Zn", "2a", 0, 0, 0.3868], ["Zn", "2b", 0, 0.5, 0.7385]], "relaxed_in": "r²SCAN", "starting_structure": "a calculated one from the Alexandria database"}, "ground_state": {"method": "r²SCAN", "program": "dft", "energy_above_hull_meV_per_atom": 47, "magnetic_order": "none"}, "notes_on_the_results": {"notes": ["The plasma frequency is 5.39 eV along b, 5.11 along a and 4.55 along c, with a root mean square of 5.03. On their own k-mesh, these sums have 0.41 states per eV and atom at the Fermi level.", "The resistivity times λ is 12.6 × 10⁻¹⁶ Ω m² along b, 14.0 along a and 20.5 along c, with a harmonic mean of 15.0."]}, "run_times": {"this_property": ["r²SCAN single point with band energies, 3 runs (5 atoms, 400 k-points): from 23 s (bands at 143 k-points) to 36 s (bands at 322 k-points) on 4 vCPUs (AMD EPYC), summing to 94 s.", "BoltzTraP2, band interpolation and Boltzmann transport, 2 runs (5 atoms, 5 bands): 12 s (322 irreducible k-points) and 13 s (143 irreducible k-points) on 4 vCPUs (AMD EPYC).", "Together these used 7.9 vCPU-minutes."]}}